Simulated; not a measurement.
{"formula": "Ca5Mg3Cl16", "space_group": "Cm", "property": "electric field gradients and quadrupole couplings", "method": {"name": "r²SCAN+rVV10", "program": "dft", "known_error": "In our tests on 74 crystals, 83 quadrupole couplings of various elements lay typically 10% from the measured ones, and within 25% four times in five, though small ones can be far off."}, "notes": ["The gradients are for atoms at rest. Vzz is the tensor's principal value of largest size. A coupling is the size of eQVzz/h, for the isotope's tabulated quadrupole moment Q (Stone, IAEA, INDC(NDS)-0833, 2021). A site's number counts its element's sites in the structure's order.", "The remaining notes are on the crystal's structure and ground state.", "The gap of a halide in r²SCAN+rVV10 is typically 25 to 35% too narrow, by our tests."], "caution": "Some of these results are doubtful; see the notes after them.", "values": {"sites": {"Ca1": {"Vzz_1e21_V_per_m2": -1.54, "asymmetry": 0.57, "isotope": "43Ca", "quadrupole_coupling_size_MHz": 1.52, "highest_NQR_line_MHz": 0.315}, "Ca2": {"Vzz_1e21_V_per_m2": -0.59, "asymmetry": 0.9, "isotope": "43Ca", "quadrupole_coupling_size_MHz": 0.58, "highest_NQR_line_MHz": 0.113}, "Ca3": {"Vzz_1e21_V_per_m2": -0.59, "asymmetry": 0.6, "isotope": "43Ca", "quadrupole_coupling_size_MHz": 0.582, "highest_NQR_line_MHz": 0.12}, "Ca4": {"Vzz_1e21_V_per_m2": 1.3, "asymmetry": 0.29, "isotope": "43Ca", "quadrupole_coupling_size_MHz": 1.29, "highest_NQR_line_MHz": 0.273}, "Mg1": {"Vzz_1e21_V_per_m2": -0.06, "asymmetry": 0.64, "isotope": "25Mg", "quadrupole_coupling_size_MHz": 0.288, "highest_NQR_line_MHz": 0.081}, "Mg2": {"Vzz_1e21_V_per_m2": 0.52, "asymmetry": 0.68, "isotope": "25Mg", "quadrupole_coupling_size_MHz": 2.49, "highest_NQR_line_MHz": 0.695}, "Cl1": {"Vzz_1e21_V_per_m2": 3.8, "asymmetry": 0.89, "Vzz_axis": "along b", "isotope": "35Cl", "quadrupole_coupling_size_MHz": 7.51, "highest_NQR_line_MHz": 4.22}, "Cl2": {"Vzz_1e21_V_per_m2": 3.35, "asymmetry": 0.95, "Vzz_axis": "along b", "isotope": "35Cl", "quadrupole_coupling_size_MHz": 6.62, "highest_NQR_line_MHz": 3.77}, "Cl3": {"Vzz_1e21_V_per_m2": 1.23, "asymmetry": 0.52, "Vzz_axis": "at 61° to its shortest bond (to Ca)", "isotope": "35Cl", "quadrupole_coupling_size_MHz": 2.44, "highest_NQR_line_MHz": 1.27}, "Cl4": {"Vzz_1e21_V_per_m2": 3.14, "asymmetry": 0.09, "Vzz_axis": "at 16° to its shortest bond (to Mg)", "isotope": "35Cl", "quadrupole_coupling_size_MHz": 6.21, "highest_NQR_line_MHz": 3.11}, "Cl5": {"Vzz_1e21_V_per_m2": -7.42, "asymmetry": 0.11, "Vzz_axis": "at 82° to its shortest bond (to Mg)", "isotope": "35Cl", "quadrupole_coupling_size_MHz": 14.7, "highest_NQR_line_MHz": 7.34}, "Cl6": {"Vzz_1e21_V_per_m2": 3.22, "asymmetry": 0.07, "Vzz_axis": "at 17° to its shortest bond (to Mg)", "isotope": "35Cl", "quadrupole_coupling_size_MHz": 6.36, "highest_NQR_line_MHz": 3.18}, "Cl7": {"Vzz_1e21_V_per_m2": 3.88, "asymmetry": 0.73, "Vzz_axis": "along b", "isotope": "35Cl", "quadrupole_coupling_size_MHz": 7.66, "highest_NQR_line_MHz": 4.16}, "Cl8": {"Vzz_1e21_V_per_m2": 3.58, "asymmetry": 0.94, "Vzz_axis": "at 19° to its shortest bond (to Ca)", "isotope": "35Cl", "quadrupole_coupling_size_MHz": 7.08, "highest_NQR_line_MHz": 4.03}, "Cl9": {"Vzz_1e21_V_per_m2": 2.78, "asymmetry": 0.7, "Vzz_axis": "towards a neighbouring Mg", "isotope": "35Cl", "quadrupole_coupling_size_MHz": 5.5, "highest_NQR_line_MHz": 2.96}, "Cl10": {"Vzz_1e21_V_per_m2": 2.9, "asymmetry": 0.69, "Vzz_axis": "at 12° to its shortest bond (to Mg)", "isotope": "35Cl", "quadrupole_coupling_size_MHz": 5.72, "highest_NQR_line_MHz": 3.08}, "Cl11": {"Vzz_1e21_V_per_m2": -5.71, "asymmetry": 0.81, "Vzz_axis": "at 83° to its shortest bond (to Mg)", "isotope": "35Cl", "quadrupole_coupling_size_MHz": 11.3, "highest_NQR_line_MHz": 6.23}, "Cl12": {"Vzz_1e21_V_per_m2": -5.36, "asymmetry": 0.93, "Vzz_axis": "at 83° to its shortest bond (to Mg)", "isotope": "35Cl", "quadrupole_coupling_size_MHz": 10.6, "highest_NQR_line_MHz": 6.01}}}, "structure": {"cell": {"a": 13.372, "b": 7.643, "c": 12.254, "beta": 91.59}, "sites": [["Ca", "2a", 0, 0, 0], ["Ca", "2a", 0.1726, 0, 0.7375], ["Ca", "2a", 0.5048, 0, 0.2299], ["Ca", "4b", 0.4164, 0.2495, 0.5009], ["Mg", "2a", 0.6646, 0, 0.4999], ["Mg", "4b", 0.249, 0.2488, 0.0028], ["Cl", "2a", 0.1777, 0, 0.1153], ["Cl", "2a", 0.324, 0, 0.8908], ["Cl", "2a", 0.3437, 0, 0.3665], ["Cl", "2a", 0.514, 0, 0.6195], ["Cl", "2a", 0.6748, 0, 0.1117], ["Cl", "2a", 0.818, 0, 0.3856], ["Cl", "2a", 0.8201, 0, 0.8922], ["Cl", "2a", 0.9928, 0, 0.6332], ["Cl", "4b", 0.0847, 0.2689, 0.3796], ["Cl", "4b", 0.0977, 0.242, 0.8802], ["Cl", "4b", 0.2461, 0.2649, 0.6165], ["Cl", "4b", 0.405, 0.2565, 0.12]], "relaxed_in": "r²SCAN+rVV10", "starting_structure": "a calculated one from the Alexandria database"}, "ground_state": {"method": "r²SCAN+rVV10", "program": "dft", "energy_above_hull_meV_per_atom": 34, "magnetic_order": "none"}, "notes_on_the_results": {"notes": ["By Löwdin's projections, Cl11's p orbital along the axis of Vzz holds 1.92 electrons, and the two across it 1.85 each on average; Cl12's p orbital along the axis of Vzz holds 1.92 electrons, and the two across it 1.85 each on average; Cl5's p orbital along the axis of Vzz holds 1.95 electrons, and the two across it 1.87 each on average. These counts move charge from anions to cations, so they compare only between sites with like neighbours, and to about 0.03 electron. In our tests an imbalance of under 0.2 electron followed the gradient poorly.", "Where the asymmetry is near 1, Vzz's sign and axis say little."]}, "run_times": {"this_property": ["r²SCAN+rVV10 single point with electric field gradients (24 atoms, 60 k-points): 71 s on 16 vCPUs (Intel Xeon).", "r²SCAN+rVV10 single point (24 atoms, 60 k-points): 35 s on 16 vCPUs (Intel Xeon).", "Together these used 28 vCPU-minutes."]}}